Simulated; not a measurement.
{"formula": "La8AgIn2", "space_group": "Immm", "property": "electric field gradients and quadrupole couplings", "method": {"name": "r²SCAN", "program": "dft", "known_error": "In our tests on 74 crystals, 83 quadrupole couplings of various elements lay typically 10% from the measured ones, and within 25% four times in five, though small ones can be far off."}, "notes": ["The gradients are for atoms at rest. Vzz is the tensor's principal value of largest size. A coupling is the size of eQVzz/h, for the isotope's tabulated quadrupole moment Q (Stone, IAEA, INDC(NDS)-0833, 2021). A site's number counts its element's sites in the structure's order.", "Spin–orbit coupling is left out, which can move the gradients at and beside In. In our tests it moved some heavy elements' by next to nothing, and Bi's in Bi₂Se₃ by over half.", "At La1, La2, La3 and Ag, a coarser mesh of k-points may change the gradient by up to a quarter, or by 0.04 × 10²¹ V/m² where it is small."], "caution": "Some of these results are doubtful; see the notes after them.", "structure": {"cell": {"a": 5.562, "b": 7.388, "c": 17.316}, "sites": [["La", "4g", 0, 0.2815, 0], ["La", "4i", 0, 0, 0.1996], ["La", "8l", 0, 0.2338, 0.3627], ["Ag", "2b", 0, 0.5, 0.5], ["In", "4j", 0.5, 0, 0.3141]], "relaxed_in": "r²SCAN", "starting_structure": "a calculated one from the Alexandria database"}, "values": {"sites": {"La1": {"Vzz_1e21_V_per_m2": -8.18, "asymmetry": 0.46, "isotope": "139La", "quadrupole_coupling_size_MHz": 40.8, "highest_NQR_line_MHz": 8.54}, "La2": {"Vzz_1e21_V_per_m2": 6.46, "asymmetry": 0.77, "isotope": "139La", "quadrupole_coupling_size_MHz": 32.2, "highest_NQR_line_MHz": 6.46}, "La3": {"Vzz_1e21_V_per_m2": -2.03, "asymmetry": 0.84, "isotope": "139La", "quadrupole_coupling_size_MHz": 10.1, "highest_NQR_line_MHz": 2.01}, "Ag": {"Vzz_1e21_V_per_m2": 5.13, "asymmetry": 0.84}, "In": {"Vzz_1e21_V_per_m2": -3.69, "asymmetry": 0.17, "Vzz_axis": "along a", "isotope": "115In", "quadrupole_coupling_size_MHz": 68.9, "highest_NQR_line_MHz": 11.5}}}, "ground_state": {"method": "r²SCAN", "program": "dft", "energy_above_hull_meV_per_atom": 57, "magnetic_order": "none"}, "notes_on_the_results": {"notes": ["By Löwdin's projections, In's p orbital along the axis of Vzz holds 0.74 electrons, and the two across it 0.79 each on average. These counts move charge from anions to cations, so they compare only between sites with like neighbours, and to about 0.03 electron. In our tests an imbalance of under 0.2 electron followed the gradient poorly.", "Where the asymmetry is near 1, Vzz's sign and axis say little."]}, "run_times": {"this_property": ["r²SCAN single point with electric field gradients (11 atoms, 540 k-points): 15 s on 16 vCPUs (AMD EPYC).", "r²SCAN single point with electric field gradients (11 atoms, 240 k-points): 42 s on 4 vCPUs (Intel Xeon).", "r²SCAN single point (11 atoms, 240 k-points): 58 s on 4 vCPUs (Intel Xeon).", "Together these used 11 vCPU-minutes."]}}